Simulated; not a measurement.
{"material": "amorphous SiO₂/largely crystalline HfO₂ with an oxide layer of 75% Te and 25% Ga", "family": "dipole layers between amorphous silica and largely crystalline hafnia", "design": {"dopant": "Ga", "codopant": "Te", "share": 75}, "added_cations_1e14_per_cm2": {"Ga": 1.81, "Te": 5.44}, "method": "Learned potentials made this structure. NEP89 quenched the two films, and PET-MAD relaxed them, and then, with every mass set to 25 u, melted the middle of the stack at 5000 K, held it at 3200 K for 4.5 ps, cooled it to 1400 K in 9 ps and then to 100 K, and relaxed it. r²SCAN at 500 eV (PAW, Γ point, dipole correction) then relaxed it for up to 12 steps, towards 0.12 eV/Å. Atoms tagged 0 stayed where the potentials put them, and those tagged 2 moved as one body. The undoped stacks' and crystalline oxides' values were calculated beforehand in the DFT code, with the same PAW files. A threshold shift is the vacuum step of a blank, which is the same stack with a layer of HfO₂, less this stack's.", "check_against_measurements": "This method missed its check: for six elements, differences between mean shifts were 0.32 V off, where 0.25 was allowed and predicting no change gives 0.44. That supports a large change's direction, and not its size. The other quantities are unchecked. No measured shift was compared for Ga. No measured shift was compared for Te.", "limits": "There is no silicon channel, gate metal or fixed charge, and the layer was put at the interface by hand. The potentials have no explicit long-range electrostatics. PET-MAD's energies favour large dipoles more than r²SCAN's do, so it probably exaggerates differences between layers. The slab's free faces can set its gap. The melt's height is fixed by an assumed volume for each oxide, which the added thickness mostly repeats.", "note": "This is one small glass. Its step scatters from glass to glass by 0.6 to 1.2 V, depending on the layer, so only the mean of many is a prediction. A state's shares are as the DFT code divides it among the atoms, and another division would give other shares.", "zero_of_the_shifts": "The blank only adds HfO₂ to HfO₂, which should shift nothing, yet its vacuum step lies 0.26 ± 0.05 V from that of the stack with no layer, for an unknown cause. So the zero of these shifts is unsure by about that much, and those from the blank were mostly more negative than the measured ones.", "threshold_shift_of_all_cells_V": {"mean": -0.64, "standard_error": 0.068, "cells": 127, "mean_from_the_stack_with_no_layer": -0.374}, "r2SCAN": {"vacuum_step_hafnia_less_silica_eV": -0.335, "slab_gap_eV": 2.926, "highest_filled_state_shares": {"O": 0.95, "Si": 0.0, "Hf": 0.05, "Ga": 0.0, "Te": 0.0}, "lowest_empty_state_shares": {"O": 0.47, "Si": 0.01, "Hf": 0.05, "Ga": 0.0, "Te": 0.47}, "threshold_shift_V": -0.616, "largest_force_left_eV_per_angstrom": 0.023, "dopants": {"Ga": {"effective_coordination_number": 3.97, "oxygen_bond_angstrom": 1.834, "share_of_its_oxygens_on_Si": 0.38, "share_of_its_oxygens_on_Hf": 0.5}, "Te": {"effective_coordination_number": 2.97, "oxygen_bond_angstrom": 1.889, "share_of_its_oxygens_on_Si": 0.28, "share_of_its_oxygens_on_Hf": 0.61}}, "Si_O_Si_bridges": 42, "oxygens_on_one_Si": 12, "O_O_bonds": 0}, "structure_from_the_learned_potentials": {"cell_angstrom": [10.5, 10.5, 30.0], "elements": "O O O O Si O O Si O O O Si O O Si O O Si O O O O O O O O O O Si O Si O Si O O Si O Si O O O O Si O Si O O Si O O Si Si Si O O Si O O O O O Si Si O Si Si O Si Si Si O O O O O O O O O O Hf Hf Hf Hf Hf O Hf O O Hf Hf O O O O O O O O Hf O O O Hf Hf O Hf O O Hf Hf O Hf O O Hf O O O O O O Hf O O Hf Hf Hf O O Hf Hf Hf O Hf O O O O O O O O O O Ga Te O O Te O O O Te O O O Ga O O O O O Te Te Te O", "tags": "01000010101100001000110010110110011101110110101010101000111111100011011021212121222121112212122222112212122111122221211112211211211122221111122111111111111111111111111", "positions_angstrom": [[1.927, 1.31, 7.874], [7.288, 0.632, 18.311], [3.949, 4.829, 6.102], [0.362, 1.265, 5.753], [1.901, 1.433, 6.241], [4.692, 8.739, 5.618], [7.693, 1.327, 10.642], [2.369, 4.428, 6.232], [9.707, 10.47, 11.64], [0.579, 6.617, 7.676], [3.697, 2.954, 14.573], [2.555, 0.327, 11.333], [9.398, 4.539, 7.453], [5.057, 4.369, 8.303], [8.849, 8.543, 6.298], [2.846, 0.21, 5.726], [6.28, 0.565, 15.072], [0.757, 1.27, 8.99], [10.086, 7.746, 5.577], [2.122, 8.178, 6.097], [5.674, 7.988, 14.075], [2.295, 7.102, 10.164], [7.41, 8.107, 5.665], [7.438, 3.297, 8.679], [5.82, 3.013, 10.695], [5.612, 6.641, 6.912], [4.674, 7.97, 9.771], [10.366, 8.156, 10.056], [5.364, 5.053, 6.872], [9.858, 2.358, 12.806], [7.234, 2.639, 11.482], [6.166, 9.104, 7.736], [8.04, 3.655, 7.202], [7.192, 6.049, 12.562], [0.29, 5.377, 9.801], [8.817, 8.05, 9.497], [9.86, 1.13, 8.185], [9.921, 10.234, 15.232], [3.104, 9.309, 11.518], [1.702, 0.225, 9.931], [2.357, 2.89, 5.679], [7.862, 9.172, 10.144], [7.551, 5.606, 11.113], [6.804, 4.389, 6.391], [0.045, 1.337, 11.741], [1.598, 4.3, 7.688], [4.093, 6.956, 12.107], [5.981, 8.136, 6.429], [7.037, 2.174, 13.041], [1.528, 5.65, 5.478], [3.53, 7.844, 10.908], [9.491, 1.085, 6.598], [6.131, 3.985, 9.426], [8.904, 10.156, 6.146], [3.611, 9.394, 7.924], [0.962, 7.053, 6.159], [1.992, 3.115, 17.53], [8.44, 6.614, 10.174], [6.771, 10.216, 12.427], [0.534, 6.908, 12.107], [6.308, 5.429, 10.105], [6.966, 10.369, 10.786], [4.433, 7.051, 13.694], [8.875, 8.168, 7.872], [4.966, 9.235, 8.815], [0.256, 5.11, 8.191], [8.625, 8.227, 13.289], [0.753, 6.795, 10.517], [3.306, 9.262, 6.325], [7.226, 0.661, 13.701], [5.568, 10.347, 9.89], [8.444, 2.309, 6.378], [2.478, 6.544, 24.46], [2.478, 0.012, 20.907], [2.474, 1.295, 24.463], [0.759, 3.93, 14.844], [5.976, 8.984, 24.519], [7.748, 6.553, 15.616], [4.223, 1.334, 22.509], [4.151, 7.874, 17.339], [9.477, 5.173, 22.989], [4.226, 2.587, 24.093], [0.727, 7.836, 24.091], [0.99, 4.594, 16.662], [7.725, 7.837, 24.09], [9.796, 2.449, 19.828], [0.84, 6.601, 20.331], [9.436, 0.098, 20.825], [7.725, 1.337, 22.508], [0.726, 2.586, 24.092], [9.136, 4.246, 19.259], [2.477, 8.985, 24.522], [9.548, 4.43, 17.198], [0.728, 4.058, 22.703], [0.722, 1.336, 22.507], [2.476, 3.736, 24.52], [9.475, 6.541, 24.461], [7.723, 6.586, 22.506], [0.921, 5.121, 18.851], [10.233, 8.749, 12.551], [5.974, 6.543, 24.461], [9.476, 3.732, 24.514], [2.447, 7.717, 20.115], [2.478, 10.423, 22.994], [0.726, 1.072, 20.383], [5.976, 1.294, 24.463], [5.976, 5.173, 22.99], [7.369, 3.152, 19.789], [9.605, 5.394, 20.778], [2.528, 7.568, 16.23], [4.075, 1.136, 20.372], [7.726, 9.31, 22.703], [5.976, 10.423, 22.993], [9.477, 8.981, 24.514], [5.977, 3.735, 24.518], [7.822, 1.238, 20.262], [4.224, 6.584, 22.504], [4.233, 10.466, 18.623], [5.99, 0.487, 20.809], [1.849, 9.364, 16.658], [5.754, 5.339, 20.815], [4.226, 4.058, 22.703], [4.226, 7.835, 24.091], [5.447, 8.137, 19.79], [4.085, 5.436, 18.85], [7.726, 2.587, 24.091], [4.121, 6.735, 20.442], [2.679, 3.965, 19.253], [4.226, 9.308, 22.704], [2.295, 2.446, 20.427], [7.754, 4.653, 16.179], [5.877, 4.428, 19.074], [9.478, 10.423, 22.991], [0.73, 9.309, 22.704], [2.476, 5.172, 22.991], [7.726, 4.059, 22.702], [3.105, 7.679, 14.421], [5.691, 4.208, 16.685], [7.54, 5.26, 18.301], [4.547, 2.833, 19.276], [10.34, 7.823, 18.978], [9.476, 1.291, 24.464], [0.725, 6.584, 22.506], [2.819, 5.49, 16.313], [1.425, 0.757, 12.424], [7.304, 7.212, 13.954], [9.454, 7.573, 17.325], [0.395, 9.359, 14.306], [8.132, 4.02, 11.313], [1.9, 0.742, 16.852], [1.858, 3.669, 12.373], [1.067, 0.579, 18.495], [0.528, 6.804, 16.454], [10.193, 4.179, 13.303], [2.475, 5.279, 20.897], [3.69, 1.464, 11.67], [4.702, 5.522, 14.153], [4.232, 4.485, 15.558], [8.685, 0.342, 14.369], [7.842, 2.52, 16.439], [9.383, 9.308, 16.513], [8.658, 4.225, 14.428], [0.247, 0.998, 15.893], [5.38, 9.028, 18.159], [6.365, 1.518, 16.813], [3.619, 3.241, 12.641], [0.248, 2.148, 10.296]]}, "structure_after_r2SCAN": {"cell_angstrom": [10.5, 10.5, 30.0], "elements": "O O O O Si O O Si O O O Si O O Si O O Si O O O O O O O O O O Si O Si O Si O O Si O Si O O O O Si O Si O O Si O O Si Si Si O O Si O O O O O Si Si O Si Si O Si Si Si O O O O O O O O O O Hf Hf Hf Hf Hf O Hf O O Hf Hf O O O O O O O O Hf O O O Hf Hf O Hf O O Hf Hf O Hf O O Hf O O O O O O Hf O O Hf Hf Hf O O Hf Hf Hf O Hf O O O O O O O O O O Ga Te O O Te O O O Te O O O Ga O O O O O Te Te Te O", "tags": "01000010101100001000110010110110011101110110101010101000111111100011011021212121222121112212122222112212122111122221211112211211211122221111122111111111111111111111111", "positions_angstrom": [[1.927, 1.31, 7.874], [6.973, 0.542, 18.03], [3.949, 4.829, 6.102], [0.362, 1.265, 5.753], [1.901, 1.433, 6.241], [4.692, 8.739, 5.618], [7.65, 1.311, 10.617], [2.369, 4.428, 6.232], [9.659, 10.452, 11.55], [0.579, 6.617, 7.676], [3.488, 2.942, 14.392], [2.497, 0.295, 11.309], [9.398, 4.539, 7.453], [5.057, 4.369, 8.303], [8.849, 8.543, 6.298], [2.846, 0.21, 5.726], [6.043, 0.454, 14.938], [0.757, 1.27, 8.99], [10.086, 7.746, 5.577], [2.122, 8.178, 6.097], [5.516, 8.01, 13.978], [2.26, 7.132, 10.065], [7.41, 8.107, 5.665], [7.438, 3.297, 8.679], [5.759, 2.982, 10.641], [5.612, 6.641, 6.912], [4.688, 7.963, 9.758], [10.318, 8.137, 10.058], [5.364, 5.053, 6.872], [9.725, 2.315, 12.724], [7.147, 2.607, 11.453], [6.166, 9.104, 7.736], [8.04, 3.655, 7.202], [7.062, 6.027, 12.513], [0.273, 5.371, 9.795], [8.776, 8.029, 9.488], [9.86, 1.13, 8.185], [9.735, 10.212, 15.128], [3.09, 9.292, 11.476], [1.646, 0.179, 9.907], [2.357, 2.89, 5.679], [7.803, 9.146, 10.108], [7.485, 5.598, 11.082], [6.804, 4.389, 6.391], [-0.01, 1.315, 11.697], [1.598, 4.3, 7.688], [4.011, 6.88, 12.013], [5.981, 8.136, 6.429], [6.873, 2.132, 12.99], [1.528, 5.65, 5.478], [3.498, 7.831, 10.846], [9.491, 1.085, 6.598], [6.12, 3.968, 9.408], [8.904, 10.156, 6.146], [3.611, 9.394, 7.924], [0.962, 7.053, 6.159], [1.721, 3.081, 17.257], [8.404, 6.588, 10.153], [6.643, 10.17, 12.345], [0.554, 6.905, 12.082], [6.263, 5.421, 10.066], [6.92, 10.356, 10.737], [4.294, 7.041, 13.608], [8.875, 8.168, 7.872], [4.966, 9.235, 8.815], [0.256, 5.11, 8.191], [8.502, 8.187, 13.103], [0.746, 6.79, 10.493], [3.306, 9.262, 6.325], [7.039, 0.612, 13.627], [5.53, 10.379, 9.846], [8.444, 2.309, 6.378], [2.112, 6.416, 24.192], [2.121, -0.118, 20.635], [2.108, 1.166, 24.194], [0.544, 3.91, 14.655], [5.609, 8.856, 24.25], [7.573, 6.537, 15.478], [3.857, 1.206, 22.24], [3.821, 7.734, 17.134], [9.11, 5.044, 22.72], [3.86, 2.459, 23.824], [0.361, 7.708, 23.822], [0.68, 4.591, 16.48], [7.358, 7.709, 23.822], [9.446, 2.318, 19.568], [0.501, 6.493, 20.099], [9.08, -0.03, 20.555], [7.359, 1.208, 22.239], [0.36, 2.458, 23.823], [8.8, 4.12, 19.01], [2.11, 8.856, 24.254], [9.231, 4.366, 16.967], [0.361, 3.93, 22.434], [0.356, 1.207, 22.238], [2.11, 3.607, 24.252], [9.108, 6.413, 24.192], [7.357, 6.458, 22.237], [0.596, 5.019, 18.618], [10.145, 8.72, 12.454], [5.608, 6.415, 24.192], [9.11, 3.604, 24.245], [2.108, 7.603, 19.875], [2.112, 10.294, 22.725], [0.376, 0.941, 20.122], [5.609, 1.166, 24.194], [5.61, 5.045, 22.721], [7.027, 3.03, 19.523], [9.262, 5.264, 20.518], [2.197, 7.57, 15.991], [3.718, 1.006, 20.112], [7.359, 9.181, 22.434], [5.61, 10.295, 22.724], [9.11, 8.853, 24.245], [5.61, 3.606, 24.249], [7.476, 1.122, 20.02], [3.858, 6.456, 22.235], [3.919, 10.356, 18.346], [5.638, 0.363, 20.538], [1.708, 9.407, 16.44], [5.4, 5.223, 20.563], [3.859, 3.929, 22.435], [3.859, 7.707, 23.822], [5.099, 8.038, 19.541], [3.745, 5.316, 18.603], [7.36, 2.459, 23.823], [3.777, 6.62, 20.182], [2.355, 3.844, 19.046], [3.86, 9.179, 22.435], [1.946, 2.329, 20.203], [7.437, 4.609, 15.984], [5.543, 4.314, 18.828], [9.111, 10.294, 22.722], [0.364, 9.181, 22.436], [2.11, 5.044, 22.722], [7.359, 3.931, 22.433], [2.924, 7.672, 14.236], [5.374, 4.142, 16.531], [7.215, 5.169, 18.074], [4.201, 2.71, 19.038], [10.035, 7.771, 18.795], [9.11, 1.162, 24.195], [0.359, 6.455, 22.238], [2.495, 5.49, 16.088], [1.358, 0.716, 12.398], [7.153, 7.254, 13.839], [9.135, 7.566, 17.162], [0.215, 9.299, 14.238], [8.04, 3.996, 11.296], [1.722, 0.779, 16.624], [1.712, 3.648, 12.195], [0.847, 0.594, 18.231], [0.192, 6.8, 16.277], [9.962, 4.159, 13.162], [2.13, 5.169, 20.644], [3.604, 1.464, 11.598], [4.589, 5.533, 14.111], [3.925, 4.475, 15.419], [8.491, 0.289, 14.27], [7.49, 2.485, 16.208], [9.194, 9.318, 16.414], [8.437, 4.192, 14.259], [0.066, 1.008, 15.69], [5.045, 8.905, 17.908], [6.039, 1.466, 16.619], [3.461, 3.264, 12.487], [0.253, 2.155, 10.278]]}, "run_times": ["melt and quench of 2 cells with the learned potential PET-MAD, 64 runs (167 atoms): 2,304 to 5,700 s each on 4 vCPUs (AMD EPYC, Intel Xeon).", "r²SCAN relaxation, 128 runs (167 atoms): 124 to 1,288 s each on 16 vCPUs (AMD EPYC, Intel Xeon).", "HSE06 single point, 3 runs (167 atoms): 437 to 602 s each on 16 vCPUs (AMD EPYC)."]}